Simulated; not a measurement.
{"formula": "YRuIn5", "space_group": "P4/mmm", "property": "Bader charges", "method": {"name": "r²SCAN, with Bader's analysis of the density", "program": "our DFT code", "known_error": "In our tests on over 100 crystals, our DFT code's and VASP's mean charges of an element differed by 0.01 e in the median, and by about 0.3 e at most, in perchlorates, where our DFT code's match a calculation with all the electrons."}, "notes": ["Sites are numbered by element in the order of the structure's list, and are given only where an element's atoms differ by 0.05 e or more.", "A Bader charge is not an oxidation state: in a salt it's usually smaller, and in an alloy it also counts how the atoms share the space.", "Our own script averages the atoms' charges, and gives any maximum of the density on a bond between two like atoms of a non-metal or metalloid to those atoms.", "Electrons between the atoms, as in an electride, count as an atom's unless the density has a maximum there."], "values": {"mean_charges_e": {"Y": 1.49, "Ru": -0.9, "In": -0.12}, "charges_of_unlike_sites_e": {"In1": -0.6, "In2": 0.0}, "mean_basin_volumes_Å3": {"Y": 16.9, "Ru": 21.5, "In": 24.3}}, "structure": {"cell": {"a": 4.621, "c": 7.502}, "sites": [["Y", "1a", 0, 0, 0], ["Ru", "1b", 0, 0, 0.5], ["In", "1c", 0.5, 0.5, 0], ["In", "4i", 0, 0.5, 0.3035]], "relaxed_in": "r²SCAN", "starting_structure": "a calculated one from the Alexandria database"}, "ground_state": {"method": "r²SCAN", "program": "our DFT code", "energy_above_hull_meV_per_atom": 1, "magnetic_order": "none"}, "run_times": {"this_property": ["Our DFT code, r²SCAN single point with Bader charges (7 atoms, 576 k-points): 25 s on 4 vCPUs (AMD EPYC)."]}}